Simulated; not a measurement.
{"formula": "TlAtBr2", "space_group": "R-3m", "property": "electric field gradients and quadrupole couplings", "method": {"name": "r²SCAN+rVV10", "program": "dft", "known_error": "In our tests on 74 crystals, 83 quadrupole couplings of various elements lay typically 10% from the measured ones, and within 25% four times in five, though small ones can be far off."}, "notes": ["The gradients are for atoms at rest. Vzz is the tensor's principal value of largest size. A coupling is the size of eQVzz/h, for the isotope's tabulated quadrupole moment Q (Stone, IAEA, INDC(NDS)-0833, 2021).", "Spin–orbit coupling is left out, which can move the gradients at and beside Tl and At. In our tests it moved some heavy elements' by next to nothing, and Bi's in Bi₂Se₃ by over half.", "We haven't compared a gradient at Tl and At with measurement, so the known error doesn't cover it.", "The remaining notes are on the crystal's structure and ground state.", "Nearly all the compounds of At from which the hull is built are copies of like elements' compounds, so a missing competing phase is likelier than usual.", "Spin–orbit coupling, left out unless a result names it, is strong in At. In our r²SCAN tests it raised four astatides' formation energies by 0.2 eV per At atom, lowered KAtF₄'s by as much, and narrowed the astatides' gaps by up to 0.9 eV.", "Without spin–orbit coupling, the gap in r²SCAN+rVV10 of a halide of Tl or Pb is typically about 10% too narrow.", "With spin–orbit coupling a gap in r²SCAN+rVV10 is usually too narrow, so it needn't be nearer the real one than the gap without."], "caution": "The crystal's structure or ground state is in some doubt; see the notes after the results.", "structure": {"cell": {"a": 4.795, "c": 27.172}, "sites": [["Tl", "3a", 0, 0, 0], ["At", "3b", 0, 0, 0.5], ["Br", "6c", 0, 0, 0.3974]], "relaxed_in": "r²SCAN+rVV10", "starting_structure": "a guess, made by putting other elements into another crystal's structure, with its cell estimated from like compounds, by learned potentials and a fit to DFT's volumes"}, "values": {"sites": {"Tl": {"Vzz_1e21_V_per_m2": 1.76, "asymmetry": 0.0}, "At": {"Vzz_1e21_V_per_m2": 403, "asymmetry": 0.0}, "Br": {"Vzz_1e21_V_per_m2": 37.7, "asymmetry": 0.0, "Vzz_axis": "along c (towards a neighbouring At)", "isotope": "79Br", "quadrupole_coupling_size_MHz": 282, "highest_NQR_line_MHz": 141}}}, "ground_state": {"method": "r²SCAN+rVV10", "program": "dft", "energy_above_hull_meV_per_atom": 86, "magnetic_order": "none"}, "notes_on_the_results": {"notes": ["By Löwdin's projections, Br's p orbital along the axis of Vzz holds 1.55 electrons, and the two across it 1.87 each on average. These counts move charge from anions to cations, so they compare only between sites with like neighbours, and to about 0.03 electron. In our tests such counts followed large changes of a gradient, but not always those of about 10%.", "The remaining notes are on the crystal's structure and ground state.", "The crystal's relaxation moved far from the starting structure."]}, "run_times": {"this_property": ["r²SCAN+rVV10 single point with electric field gradients (4 atoms, 256 k-points): 10 s on 4 vCPUs (Intel Xeon).", "r²SCAN+rVV10 single point (4 atoms, 256 k-points): 13 s on 4 vCPUs (Intel Xeon).", "Together these used 92 vCPU-seconds."]}}